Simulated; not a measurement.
{"capacitor": "A film of tetragonal (P4mm) PbTiO₃ (001), 11 cation planes thick, ending in TiO₂, at the polar bulk's lattice, between O-ended IrO₂(110) electrodes", "model": "It's a periodic stack at 0 K, which starts as one domain with abrupt, coherent interfaces, though the search may move their outermost anions. One slab of the electrode joins the film's top to the next image's bottom, which shorts the capacitor. The cell's area is 75.2 Å², each plane has 5 of the film's cations, and the electrodes are strained onto it. All but three planes at each face of the film move sideways as one, so in its middle the octahedra can't tilt, nor the film polarise in its plane.", "method": "Plane-wave PAW DFT in VASP 6.6.1 at 520 eV, with 2 irreducible k-points, Gaussian smearing of 0.15 eV and no spin. For each face the learned potential PET-MAD proposed structures, from a basin-hopping search of the registry and the outermost atoms' places, at one orientation of the electrode. Where it found several low ones, they were ranked by three DFT steps each, in a film of 9 cation planes whose middle was held as in the bulk. The whole stack's atoms and its third cell vector were then relaxed in r²SCAN+rVV10, with PET-MAD proposing the steps. Every other method is a single point on that structure. A barrier is the distance from the Fermi level to the film's band edge, extrapolated to its outermost cations along the straight line of the electrostatic potential at its middle's atoms, whose slope is the field. In a polar (001) fluorite that line is fitted with a tail from each face, which falls to 31% a plane, so its field is the one that the middle would have without the faces' distortions. r²SCAN+rVV10's edges are those of a crystal that repeats the film's middle, on a Γ-centred mesh and without spin–orbit coupling. Each other method's edges are those, moved by its difference from r²SCAN+rVV10 in the bulk. r²SCAN+rVV10, PBEsol, LDA and RPBE, whose gaps are too small, are each self-consistent in the whole stack, as is TASK, whose gap is wider. The values with HSE06's edges keep r²SCAN+rVV10's potential and Fermi level in the stack. HSE06's shift of the bulk's edges is calculated with the PAW file Pb_d, and everything else with Pb_d_GW. The polarisation is the Berry phase of the crystal that repeats the middle, and the displacement field adds the electrons' response to the film's field, by PBEsol's optical permittivity. A layer's offset is null where it lacks a fifth or more of the bulk's anions. A contact is a pair within 1.2 times the sum of its covalent radii, and isn't a bond where anions lie between two metals.", "known_errors": "These ideal interfaces miss our marks against measured ones, which are rough, oxidised and full of defects. Our 52 barriers with HSE06's edges are a mean of 0.6 eV (28%) off, counting three that we couldn't calculate as wholly wrong, and their changes between electrodes 0.47 eV (94%), with 71% of signs right. In GaN the Fermi level always came out too near the valence band, by up to 1.2 eV. In our own tests, HSE06 in the whole stack differed from its edges alone by a mean of 0.15 eV, and by up to 0.7 (25%). An electrode twice as thick moved two stacks' barriers by up to 0.07 eV (3%), and Quantum ESPRESSO matched VASP's PBEsol barriers to a mean of 0.01 eV (under 1%). The barriers' changes on switching also miss our mark. Eight are a mean of 0.7 eV (130%) from measured ones, which is worse than guessing no change. SrRuO₃'s screening length on BaTiO₃ is 2.1 and 3.4 times two measured ones. An electrode twice as thick moved two stacks' changes by 0.05 eV (14 and 10%). Faces of nearly the same energy can have very different barriers, and the search can miss a lower one. Between HfO₂, Hf₀.₅Zr₀.₅O₂ and ZrO₂ on one electrode, beyond the usual shift between those films, 30% of the barriers differed by over 0.25 eV (14% of their mean), and the worst by 2.5 eV, which can reverse the change on switching. So such a difference may come from the face that was found, and not from the film or electrode.", "numerical_checks": "The relaxation took 11 DFT points, and left a largest force of 0.021 eV/Å. A single point with spin ended with moments of up to 0.26 µB, on Ir, and an energy 0.022 eV a cell lower. A finer k-mesh moves PBEsol's barriers by up to 0.005 eV (0.3% of its gap), and the voltage across the film from -0.443 to -0.449 V (by 1%). Spin moves r²SCAN+rVV10's barriers by up to 0.017 eV (0.8% of its gap), and the voltage across the film from -0.464 to -0.492 V (by 6%).", "doubts": ["Some of these results are doubtful; see the notes after them."], "the_film's_bulk": {"lattice": "stress-free", "atoms_in_its_cell": 5, "that_cell's_r²SCAN+rVV10_edges_A": [3.879, 3.879, 4.179], "angles_deg": [90.0, 90.0, 90.0], "gaps_eV": {"r²SCAN+rVV10": 2.04, "PBEsol": 1.7, "LDA": 1.64, "RPBE": 1.78, "TASK": 2.55, "HSE06": 2.94}, "the_polar_phase's_r²SCAN+rVV10_polarisation_across_the_film_uC_per_cm2": 91.8, "its_PBEsol_optical_permittivity": 6.77}, "the_electrodes": {"crystal": "rutile IrO₂", "face": "O-ended IrO₂(110)", "r²SCAN+rVV10_bulk_a_b_c_A": [4.493, 4.493, 3.176], "principal_strains_to_fit_the_film_percent": [-3.5, -3.5], "atomic_planes": 9, "atoms_in_its_first_plane": {"O": 4}}, "on_switching": {"about": "The downward state is the upward one inverted. Each polarity has its own lowest interfaces, so these include any change in their bonding or registry, which a real electrode may not follow. The effective screening length is ε₀ times the barrier's change over the displacement field's, and is negative where that bonding outweighs the imperfect screening.", "either_electrode": {"electron_barrier_with_the_polarisation_pointing_away_less_towards_it_eV": {"r²SCAN+rVV10": 0.46, "PBEsol": 0.44, "LDA": 0.44, "RPBE": 0.48, "TASK": 0.58, "the_methods_agree_in_sign": "yes", "PBEsol_on_a_finer_k-mesh": 0.45, "r²SCAN+rVV10_with_spin": 0.49}, "r²SCAN+rVV10_effective_screening_length_A": 0.026}}, "polarised_upwards": {"outcome": "It stays polar, with 87% of the bulk's polarisation across its middle.", "between_the_outermost_cation_planes_A": 21.81, "barriers_at_the_bottom_and_top_eV": {"HSE06's edges on r²SCAN+rVV10's line-up": {"for_electrons": [2.31, 1.85], "for_holes": [0.58, 1.05]}, "r²SCAN+rVV10": {"for_electrons": [1.79, 1.33], "for_holes": [0.21, 0.67]}, "PBEsol": {"for_electrons": [1.42, 0.98], "for_holes": [0.23, 0.68]}, "LDA": {"for_electrons": [1.37, 0.93], "for_holes": [0.23, 0.67]}, "RPBE": {"for_electrons": [1.5, 1.03], "for_holes": [0.24, 0.71]}, "TASK": {"for_electrons": [2.14, 1.57], "for_holes": [0.37, 0.94]}, "PBEsol_on_a_finer_k-mesh": {"for_electrons": [1.42, 0.97], "for_holes": [0.23, 0.68]}, "r²SCAN+rVV10_with_spin": {"for_electrons": [1.8, 1.31], "for_holes": [0.2, 0.69]}}, "upward_field_in_the_film_MV_per_cm": {"r²SCAN+rVV10": -2.1, "PBEsol": -2.0, "LDA": -2.0, "RPBE": -2.2, "TASK": -2.6}, "r²SCAN+rVV10_in_the_middle": {"upward_polarisation_of_its_structure_at_no_field_uC_per_cm2": 79.5, "upward_displacement_field_uC_per_cm2": 78.2, "strain_across_the_film_percent": -1.6}, "r²SCAN+rVV10_cation_planes_from_the_bottom": {"height_A": [0.0, 2.27, 4.24, 6.41, 8.35, 10.52, 12.45, 14.64, 16.58, 19.4, 21.81], "cations'_offset_above_their_layer's_anions_A": [0.36, 0.51, 0.3, 0.38, 0.29, 0.38, 0.29, 0.39, 0.29, 1.05, 0.36], "that_offset_in_the_bulk_A": [0.34, 0.47, 0.34, 0.47, 0.34, 0.47, 0.34, 0.47, 0.34, 0.47, 0.34], "states_at_the_Fermi_level_per_eV_and_cation": [0.023, 0.0069, 0.00086, 0.00039, 4.1e-05, 3e-05, 1.1e-05, 3.2e-05, 0.00027, 0.014, 0.047], "cations'_mean_Bader_charge_e": [2.24, 1.43, 2.28, 1.43, 2.29, 1.43, 2.29, 1.43, 2.28, 1.35, 2.21]}, "r²SCAN+rVV10_interfaces": {"bottom": {"outermost_cations_to_the_electrode's_first_plane_A": 1.89, "that_plane's_buckling_A": 0.1, "outermost_non-metals'_heights_beyond_those_cations_A": {"O": [-0.17, -0.16, -0.14, -0.09, -0.06, 0.29, 0.88, 0.99, 1.03, 1.05]}, "contacts_from_the_film_to_the_electrode": [{"pair": "O–Ir", "per_nm2": 5.3, "shortest_and_mean_A": [1.97, 2.01]}, {"pair": "Ti–O", "per_nm2": 4.0, "shortest_and_mean_A": [2.04, 2.09]}, {"pair": "Ti–Ir", "per_nm2": 10.6, "shortest_and_mean_A": [3.34, 3.46]}], "bonds_between_non-metals": [{"pair": "O–O", "per_nm2": 1.3, "shortest_and_mean_A": [1.47, 1.47]}], "the_film_is_reconstructed_here": "Its atoms under the outermost cations lie up to 0.5 Å from the bulk's sites.", "Bader_charge_of_the_electrode's_nearer_half_e_per_nm2": 0.34, "outermost_non-metals'_mean_Bader_charges_e": {"O": -1.01}, "search": "PET-MAD relaxed 192 structures, and DFT tried 4. In J/m² over the chosen one they had 0.00, 0.08, 0.00, 0.07 in r²SCAN+rVV10, roughly, and -0.15, -0.03, 0.00, 0.08 on PET-MAD."}, "top": {"outermost_cations_to_the_electrode's_first_plane_A": 1.49, "that_plane's_buckling_A": 0.11, "outermost_non-metals'_heights_beyond_those_cations_A": {"O": [-1.38, -1.14, -1.11, -0.91, -0.67, -0.56, -0.31, 0.71, 0.76, 1.05]}, "contacts_from_the_film_to_the_electrode": [{"pair": "Ti–O", "per_nm2": 8.0, "shortest_and_mean_A": [1.85, 1.99]}, {"pair": "O–Ir", "per_nm2": 4.0, "shortest_and_mean_A": [1.99, 2.04]}, {"pair": "Pb–O", "per_nm2": 1.3, "shortest_and_mean_A": [2.53, 2.53]}, {"pair": "Pb–Ir", "per_nm2": 1.3, "shortest_and_mean_A": [2.71, 2.71]}, {"pair": "Ti–Ir", "per_nm2": 10.6, "shortest_and_mean_A": [2.84, 3.18]}], "the_film_is_reconstructed_here": "Its outermost cations lie up to 2.6 Å from the bulk's sites, and its atoms under the outermost cations lie up to 3.6 Å from the bulk's sites.", "Bader_charge_of_the_electrode's_nearer_half_e_per_nm2": -2.85, "outermost_non-metals'_mean_Bader_charges_e": {"O": -1.13}, "search": "PET-MAD relaxed 192 structures, and DFT tried 4. In J/m² over the chosen one they had 0.00, 0.07, 0.09, 0.03 in r²SCAN+rVV10, roughly, and 0.00, 0.11, 0.11, 0.19 on PET-MAD."}}, "r²SCAN+rVV10_structure": {"formula": "Ti30O133Pb25Ir24", "cell_A": [[3.879, 7.757, 0.0], [-7.757, 3.879, 0.0], [2.806, -2.331, 34.195]], "only_these_atoms_are_printed": "those from 0.7 Å inside the outermost cations' planes to 3.7 Å outside", "atoms_x_y_z_A": "Ir 1.48 4.31 -3.14; Ir -1.40 3.33 -3.13; O -0.82 1.54 -3.11; O 0.90 6.09 -3.11; Ir -4.32 2.35 -3.09; Ir -3.36 9.16 -3.09; O -3.96 10.94 -3.06; O 0.13 8.31 -3.05; O -5.67 6.39 -3.03; Ir -6.76 4.77 -3.03; O -2.02 5.10 -3.02; Ir 1.96 7.70 -3.00; O -4.91 4.14 -3.00; Ir -0.93 6.69 -2.99; O -2.76 7.36 -2.96; Ir -3.85 5.75 -2.95; O 0.05 3.82 -1.94; O -2.80 2.73 -1.91; O -4.87 8.78 -1.88; O -1.90 9.65 -1.83; O -0.77 6.33 -1.05; O -6.70 4.74 -1.03; O 1.89 7.76 -0.99; O -3.96 5.75 -0.88; O 0.16 1.76 -0.29; Ti 2.29 6.00 -0.14; Ti -2.21 2.03 -0.04; Ti -5.73 6.22 -0.01; Ti -2.16 5.76 0.00; O -3.74 10.21 0.06; O -1.90 3.87 0.09; O -0.11 9.59 0.14; O -2.51 7.75 0.16; O 1.85 4.10 0.17; Ti -2.01 9.41 0.19; O -5.73 3.93 21.14; O 3.09 6.55 21.24; Ti -1.87 6.06 21.32; O 0.20 5.57 21.50; Ti -5.40 5.78 21.60; Ti -0.17 3.65 21.64; Pb -3.13 1.58 21.95; Ti -3.00 10.68 22.20; Ti 1.84 5.76 22.28; O -2.72 8.94 22.52; O 1.81 3.84 22.57; O -1.06 2.69 22.86; O -1.94 6.17 23.24; O 1.00 7.21 23.29; O -4.93 5.32 23.33; O 0.01 0.32 23.35; O -5.71 2.93 24.04; O -4.79 9.66 24.08; Ir -3.88 2.25 24.46; O -2.82 3.86 24.47; O 0.07 4.80 24.50; Ir -2.91 9.05 24.53; Ir -3.39 5.66 24.61; Ir -0.50 6.63 24.61; Ir 1.90 4.15 24.65; O -1.08 8.43 24.67; Ir -6.31 4.69 24.68; Ir 2.43 7.60 24.69; O -4.00 7.45 24.74; Ir -1.02 3.20 24.78; O -2.10 1.61 25.03; O 0.81 2.58 25.06"}}, "notes_on_the_results": {"doubts": ["In this stack, the top electrode's plane 3, counted from the film, slid over the next by 0.3 Å, out of its crystal's stacking.", "In this stack, in r²SCAN+rVV10 a band edge at a face is within 0.3 eV of the Fermi level or past it, so carriers may spill into the film and screen it more than they would with the true gap."]}, "run_times": ["r²SCAN+rVV10 relaxation of the film's bulk crystal in VASP (5 atoms): 538 s on 32 vCPUs (AMD EPYC).", "r²SCAN+rVV10, PBEsol, LDA, RPBE, TASK band edges of the film's bulk crystal in VASP (5 atoms): 48 s on 32 vCPUs (AMD EPYC).", "r²SCAN+rVV10, HSE06 band edges of the film's bulk crystal in VASP (5 atoms): 689 s on 32 vCPUs (AMD EPYC).", "r²SCAN+rVV10 Berry phases and PBEsol optical permittivity of the film's bulk crystal in VASP (5 atoms): 880 s on 32 vCPUs (AMD EPYC).", "r²SCAN+rVV10 relaxation of an electrode's bulk crystal in VASP (6 atoms): 997 s on 16 vCPUs (AMD EPYC).", "search for an interface's structure with the learned potential PET-MAD, 2 runs (162 atoms): 1,070 to 1,318 s each on 32 vCPUs (AMD EPYC).", "first relaxation of a capacitor with the learned potential PET-MAD, 8 runs (187 to 212 atoms): 26 to 46 s each on 8 vCPUs (AMD EPYC, Intel Xeon).", "r²SCAN+rVV10 relaxation of a capacitor in VASP, with steps from PET-MAD, 9 runs (187 to 212 atoms): 3,363 to 8,627 s each on 32 vCPUs (AMD EPYC, Intel Xeon).", "r²SCAN+rVV10 single point of a capacitor in VASP, with Bader charges by critic2 (212 atoms): 2,575 s on 32 vCPUs (AMD EPYC).", "PBEsol, LDA, RPBE single points of a capacitor in VASP (212 atoms): 2,209 s on 32 vCPUs (AMD EPYC).", "PBEsol single point of a capacitor in VASP (212 atoms): 4,057 s on 32 vCPUs (AMD EPYC).", "r²SCAN+rVV10 single point of a capacitor with spin in VASP (212 atoms): 3,341 s on 32 vCPUs (Intel Xeon).", "TASK single point of a capacitor in VASP (212 atoms): 2,481 s on 32 vCPUs (AMD EPYC).", "r²SCAN+rVV10 band edges and Berry phase of a crystal that repeats the film's middle in VASP (5 atoms): 112 s on 32 vCPUs (AMD EPYC)."]}